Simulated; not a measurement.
{"formula": "C4H4N6O7", "space_group": "P-1", "property": "Bader charges", "method": {"name": "r²SCAN+rVV10, with Bader's analysis of the density", "program": "our DFT code", "known_error": "In our tests on over 100 crystals, our DFT code's and VASP's mean charges of an element differed by 0.01 e in the median, and by about 0.3 e at most, in perchlorates, where our DFT code's match a calculation with all the electrons."}, "notes": ["Sites are numbered by element in the order of the structure's list, and are given only where an element's atoms differ by 0.05 e or more.", "A Bader charge is not an oxidation state: in a salt it's usually smaller, and in an alloy it also counts how the atoms share the space.", "Our own script averages the atoms' charges, and gives any maximum of the density on a bond between two like atoms of a non-metal or metalloid to those atoms.", "The remaining notes are on the crystal's structure and ground state.", "In a crystal of molecules, the gap in r²SCAN+rVV10 was typically 35 to 45% narrower than by G₀W₀ in our tests."], "values": {"mean_charges_e": {"C": 0.53, "H": 0.11, "O": -0.54, "N": 0.2}, "charges_of_unlike_sites_e": {"C1": 1.47, "C2": 0.0, "C3": 0.02, "C4": 0.64, "O1": -1.21, "O2": -0.41, "O3": -0.42, "O4": -0.41, "O5": -0.45, "O6": -0.44, "O7": -0.42, "N1": -0.44, "N2": -0.14, "N3": 0.21, "N4": 0.51, "N5": 0.55, "N6": 0.52}, "mean_basin_volumes_Å3": {"C": 6.8, "H": 5.8, "O": 15.6, "N": 10.0}}, "structure": {"cell": {"a": 7.351, "b": 7.442, "c": 8.913, "alpha": 70.71, "beta": 78.85, "gamma": 80.66}, "sites": [["C", "2i", 0.0373, 0.2818, 0.3084], ["C", "2i", 0.1774, 0.42, 0.2156], ["C", "2i", 0.2301, 0.5151, 0.3265], ["C", "2i", 0.3649, 0.663, 0.2479], ["H", "2i", 0.1163, 0.5239, 0.1143], ["H", "2i", 0.1055, 0.5887, 0.3784], ["H", "2i", 0.2971, 0.3394, 0.1648], ["H", "2i", 0.2902, 0.4086, 0.4268], ["O", "2i", 0.0116, 0.761, 0.5474], ["O", "2i", 0.148, 0.8628, 0.0925], ["O", "2i", 0.3095, 0.3413, 0.7738], ["O", "2i", 0.3367, 0.9566, 0.3031], ["O", "2i", 0.4073, 0.6946, 0.4898], ["O", "2i", 0.4144, 0.5536, 0.8438], ["O", "2i", 0.4364, 0.8454, 0.977], ["N", "2i", 0.0293, 0.7927, 0.7943], ["N", "2i", 0.1454, 0.9095, 0.7245], ["N", "2i", 0.2517, 0.0146, 0.6735], ["N", "2i", 0.3118, 0.8046, 0.0896], ["N", "2i", 0.3704, 0.7854, 0.3571], ["N", "2i", 0.4323, 0.4186, 0.7926]], "relaxed_in": "r²SCAN+rVV10", "starting_structure": "a measured one from the Crystallography Open Database"}, "ground_state": {"method": "r²SCAN+rVV10", "program": "our DFT code", "energy_above_hull_meV_per_atom": 731, "magnetic_order": "none"}, "notes_on_the_results": {"notes": ["The basins leave out 2% of the cell, where the density is under 0.001 electrons per bohr³."]}, "run_times": {"this_property": ["Our DFT code, r²SCAN+rVV10 single point with Bader charges (42 atoms, 100 k-points): 35 s on 16 vCPUs (Intel Xeon)."]}}